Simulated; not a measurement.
{"formula": "YAgSn", "space_group": "P6_3mc", "property": "Seebeck coefficient against doping and temperature", "of": {"carriers": "electrons"}, "method": {"name": "Boltzmann equation at a constant relaxation time, on r²SCAN's bands with spin–orbit coupling", "program": "The DFT code and BoltzTraP2 26.3.1", "known_error": "In our tests on six undoped semimetals at 300 K, it had the wrong sign in four, and missed the measured coefficients by 9 to 177 μV/K. In later tests with the DFT code on ScAs and WSi₂, whose bands overlap by over 1 eV, it had the right signs, and missed their small coefficients by up to 7 μV/K. Our only test on a doped crystal whose bands overlap by over 0.1 eV in r²SCAN was Cu₃SbSe₄, which is really a semiconductor, and there it missed measured coefficients by up to 340 μV/K."}, "notes": ["Each mass is that of one parabolic band with as many electrons and the same conductivity or Seebeck coefficient. Those are of the electrons alone, and count the undoped crystal's own among them.", "The values without an axis are for grains of all orientations side by side.", "While one sign of carrier conducts, the coefficient depends on how the relaxation time changes with energy, and not on its length. The second set of values has scattering in proportion to the density of states, which in doped crystals missed measurements by more, nearly always falling short, and sometimes had the wrong sign. Among undoped semimetals it had the measured sign in CoSi, NbP, NbAs, TaAs and ScAs, but on r²SCAN's bands not in Fe₂VAl.", "Doping only moves the Fermi level in the static crystal's bands, which is crude at 10²¹ per cm³. Phonon drag and polarons are left out, and whether the crystal can be so doped or so heated isn't calculated."], "caution": "Some of these results are doubtful; see the notes after them.", "structure": {"cell": {"a": 4.705, "c": 7.447}, "sites": [["Y", "2a", 0, 0, 0], ["Ag", "2b", "1/3", "2/3", 0.1854], ["Sn", "2b", "1/3", "2/3", 0.7806]], "relaxed_in": "r²SCAN", "starting_structure": "a calculated one from the Materials Project"}, "values": {"net_doping_per_cm3": [1e+18, 1e+19, 1e+20, 1e+21], "seebeck_coefficient_microvolt_per_K": {"300 K": [-15, -15, -15, -15], "600 K": [-26, -26, -27, -29], "900 K": [-29, -30, -32, -39]}, "seebeck_coefficient_with_scattering_by_density_of_states_microvolt_per_K": {"300 K": [12, 12, 11, 13], "600 K": [26, 26, 26, 24], "900 K": [28, 28, 29, 32]}, "seebeck_coefficient_by_axis_microvolt_per_K": {"a": {"300 K": [-14, -14, -14, -12], "600 K": [-25, -25, -25, -24], "900 K": [-28, -28, -30, -32]}, "c": {"300 K": [-19, -20, -21, -26], "600 K": [-33, -33, -37, -52], "900 K": [-36, -36, -43, -70]}}, "conductivity_over_relaxation_time_1e18_per_ohm_m_s": {"300 K": [65, 65, 68, 89], "600 K": [65, 65, 67, 87], "900 K": [66, 66, 68, 86]}, "conductivity_over_relaxation_time_by_axis_1e18_per_ohm_m_s": {"a": {"300 K": [82, 82, 85, 110], "600 K": [82, 82, 84, 110], "900 K": [82, 82, 84, 100]}, "c": {"300 K": [31, 31, 32, 50], "600 K": [32, 32, 34, 50], "900 K": [35, 35, 36, 51]}}, "undoped_seebeck_coefficient_microvolt_per_K": {"300 K": -15, "600 K": -26, "900 K": -29}, "undoped_seebeck_coefficient_with_scattering_by_density_of_states_microvolt_per_K": {"300 K": 12, "600 K": 26, "900 K": 28}, "undoped_seebeck_coefficient_by_axis_microvolt_per_K": {"a": {"300 K": -14, "600 K": -25, "900 K": -28}, "c": {"300 K": -19, "600 K": -33, "900 K": -36}}, "undoped_conductivity_over_relaxation_time_1e18_per_ohm_m_s": {"300 K": 65, "600 K": 65, "900 K": 66}, "undoped_conductivity_over_relaxation_time_by_axis_1e18_per_ohm_m_s": {"a": {"300 K": 82, "600 K": 82, "900 K": 82}, "c": {"300 K": 31, "600 K": 32, "900 K": 35}}, "undoped_carriers_of_each_sign_per_cm3": {"300 K": 3.6e+20, "600 K": 3.9e+20, "900 K": 4.5e+20}, "fermi_level_above_the_conduction_band_bottom_eV": {"300 K": [0.15, 0.15, 0.17, 0.3], "600 K": [0.14, 0.14, 0.15, 0.28], "900 K": [0.12, 0.12, 0.14, 0.27]}, "conductivity_mass_in_electron_masses": {"300 K": [0.44, 0.44, 0.45, 0.58], "600 K": [0.48, 0.48, 0.49, 0.61], "900 K": [0.54, 0.54, 0.55, 0.66]}, "seebeck_mass_in_electron_masses": {"300 K": [1.1, 1.1, 1.1, 1.2], "600 K": [1.2, 1.2, 1.2, 1.3], "900 K": [1.2, 1.2, 1.2, 1.3]}, "highest_power_factor_over_relaxation_time_1e10_W_per_m_K2_s": {"300 K": 2.0, "600 K": 7.4, "900 K": 13}, "doping_at_that_power_factor_per_cm3": {"300 K": 1e+21, "600 K": 1e+21, "900 K": 1e+21}, "seebeck_coefficient_at_that_power_factor_microvolt_per_K": {"300 K": -15, "600 K": -29, "900 K": -39}, "overlap_of_these_bands_eV": 0.79}, "ground_state": {"method": "r²SCAN", "program": "dft", "energy_above_hull_meV_per_atom": 0, "magnetic_order": "none"}, "notes_on_the_results": {"notes": ["The undoped crystal's own electrons and holes change the coefficient by 10 μV/K or more up to 10²¹ per cm³ at 300 K, up to 10²¹ at 600 K and up to 10²¹ at 900 K, and the second set's often at heavier doping and lower temperature too. Those values hang on the overlap, and on giving electrons and holes the same relaxation time. r²SCAN can close a real gap. HSE06 gives these bands no gap.", "The bands have an overlap of 0.79 eV, against an overlap of 0.76 eV without spin–orbit coupling. A narrow gap or an overlap can change much with the method, and these results with it.", "Within 0.3 eV of their bottom, the conduction bands have minima at M (3 valleys). Valleys with a barrier of under 15 meV between them count as one.", "BoltzTraP2 interpolated the bands from 661 k-points that symmetry leaves distinct, and misses further points in and around the overlap by about 1 meV.", "If the real crystal has a gap, even HSE06 may leave it too narrow or closed, since the structure was relaxed without one, which can move the bonds that set it.", "The undoped values hang on the overlap, and the coefficient above all on the assumption that electrons and holes have the same relaxation time. At 300, 600 and 900 K the two sets disagree even in its sign, so the bands alone don't settle it.", "The highest power factor is sought among the dopings of 10¹⁷ to 10²¹ per cm³ that give the coefficient the carriers' own sign, and leave the Fermi level within 0.5 eV of the overlap. At 300, 600 and 900 K it is still rising at one of those limits. At 300, 600 and 900 K its coefficient is under 100 μV/K in size, so the carriers' own conduction of heat would leave a poor thermoelectric.", "The remaining notes are on the crystal's structure and ground state.", "Learned potentials relaxed some other structures of this formula and put them higher, and DFT didn't calculate them, so one may still be lower."]}, "run_times": {"this_property": ["r²SCAN+SOC single point with band energies, 4 runs (6 atoms, 486 k-points): from 16 s (bands at 30 k-points) to 51 s (bands at 245 k-points) on 16 vCPUs (AMD EPYC), summing to 2.5 min.", "BoltzTraP2, band interpolation and Boltzmann transport (6 atoms, 22 bands, 661 irreducible k-points): 32 s on 4 vCPUs (Intel Xeon).", "BoltzTraP2, band interpolation and search for valleys (6 atoms, 22 bands, 661 irreducible k-points): 24 s on 4 vCPUs (Intel Xeon).", "Together these used 43 vCPU-minutes."]}}